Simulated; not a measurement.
{"material": "amorphous BeTiO₃ on Si", "family": "amorphous insulators on silicon, germanium and other cubic channels", "design": {"channel": "Si", "host": "Be", "guest": "Ti", "share": 0.5, "nitrogen": 0}, "what": "one periodic stack of amorphous BeTiO₃ and Si(001), with two interfaces", "formula": "Be26Ti26O94Si88", "method": "A stack is periodic, with two abrupt interfaces on Si(001), and has no native oxide, interlayer, hydrogen or fixed charge. The insulator has just enough extra anions to take the electrons of the faces' cut bonds. The insulator was melted and quenched between the faces by the learned potential PET-MAD, with every mass set to 25 u, under restraints that keep the channel whole, its back bonds free of anions, the anions apart and the film unpolarised. Then r²SCAN relaxed it for up to about eight steps at one k-point, with the channel's inner planes held, and lined up the two sides by the potentials at their atoms. The insulator's edges are medians over 6 cells of the glass alone, which PET-MAD quenched and r²SCAN relaxed. They are from PBE0 with 1/ε∞ of exact exchange, in one snapshot of PET-MAD's zero-point and 300 K vibrations. The channel's edges are HSE06's at r²SCAN's lattice, with the valence edge raised as spin–orbit coupling raises r²SCAN's. The code is our DFT code, but for the channel's lattice and spin–orbit shift and the glass's ε∞, which are VASP's.", "check_against_measurements": {"summary": "This method failed its check, against internal photoemission from one group on 12 channels and photoemission from seven groups on silicon. Between channels, a change in the insulator's conduction edge over the channel's valence edge was 0.68 eV off (root mean square), where 0.5 was allowed and predicting no change gives 0.70. A change of insulator was 0.69 eV off for electrons, against 0.64, and 0.87 for holes, against 0.92. Without silica, both were about twice as far off as predicting no change. Against internal photoemission, the conduction edges of insulators other than silica lay 0.5 eV too low on silicon, on average, and 0.5 eV too high on germanium. Barriers for holes were 0.7 eV too high on average, and Al₂O₃'s and HfO₂'s on silicon 0.9 to 2.3 eV too high. Nine of the alloy channels weren't compared, SiGe among them. The channel's gap, which the barrier for electrons subtracts, is unchecked, as are the density, the permittivity and the bonds.", "properties": {}}, "caveats": ["The potential feels no long-range field, and it sets where the ions near the interface end up, and so the interface's dipole. Melting eight pairs again in r²SCAN moved their mean barriers by up to 0.7 eV, and the standard errors leave that out.", "A stack has a gap if r²SCAN gives it over 0.3 eV at its one k-point. The others are averaged in, and the mean is unsound if they are the majority.", "By our own rule, a cell is partly crystallised if its cations' strongest Bragg peak is over half a perfect crystal's. Glassy ones have 0.15 to 0.4 of it, and some lie between.", "The hybrid's gaps of these glasses can miss those of real films by about 2 eV either way. Silica's is 9.9 eV against a measured 8.9 (Afanas'ev and Stesmans, 2000)."], "against_photoemission": "This very pair wasn't compared. In the check's TiO₂ on Si, the barrier for holes is 1.13 eV above one group's measured value. This design may miss by another amount.", "this_stack": {"electron_barrier_ev": null, "hole_barrier_ev": null, "r2scan_gap_at_one_k_point_ev": 0.088}, "mean_of_all_stacks": {"electron_barrier_ev": null, "hole_barrier_ev": null, "percent_with_a_gap": 20.0}, "partly_crystallised": false, "strongest_bragg_peak_of_the_cations": 0.146, "mean_atom_of_the_channel_faces": {"bonds_to_insulator_anions": 2.0, "bonds_to_insulator_cations": 0.0, "bonds_along_the_face": 0.0, "share_with_under_four_bonds": 0.0}, "largest_force_left_ev_angstrom": 0.128, "quench_ps": 15.0, "structure_from_learned_potential": {"lattice_angstrom": [[10.88, 0.0, 0.0], [0.0, 10.88, 0.0], [0.0, 0.0, 30.37]], "sites_fractional": [["Si", 0.0074, 0.0112, 0.458], ["Si", 0.2915, 0.3151, 0.4481], ["Si", 0.9774, 0.4777, 0.4481], ["Si", 0.2787, 0.7859, 0.4406], ["Si", 0.483, 0.9964, 0.4491], ["Si", 0.7696, 0.2724, 0.4391], ["Si", 0.5037, 0.5127, 0.4326], ["Si", 0.7069, 0.7115, 0.4523], ["Si", 0.1277, 0.384, 0.4033], ["Si", 0.3762, 0.1428, 0.4067], ["Si", 0.1195, 0.8875, 0.4049], ["Si", 0.3751, 0.6412, 0.3951], ["Si", 0.6295, 0.3777, 0.3953], ["Si", 0.8898, 0.1262, 0.4044], ["Si", 0.6288, 0.8794, 0.4077], ["Si", 0.8711, 0.6292, 0.4073], ["Si", 0.0078, 0.2521, 0.3584], ["Si", 0.2503, 0.0098, 0.3605], ["Si", 0.999, 0.7532, 0.361], ["Si", 0.2498, 0.5048, 0.3566], ["Si", 0.4998, 0.2495, 0.3566], ["Si", 0.7564, 0.0011, 0.3611], ["Si", 0.5101, 0.7628, 0.3564], ["Si", 0.7577, 0.5079, 0.3566], ["Si", 0.125, 0.125, 0.3135], ["Si", 0.375, 0.375, 0.3135], ["Si", 0.125, 0.625, 0.3135], ["Si", 0.375, 0.875, 0.3135], ["Si", 0.625, 0.125, 0.3135], ["Si", 0.875, 0.375, 0.3135], ["Si", 0.625, 0.625, 0.3135], ["Si", 0.875, 0.875, 0.3135], ["Si", 0.0, 0.0, 0.2687], ["Si", 0.25, 0.25, 0.2687], ["Si", 0.0, 0.5, 0.2687], ["Si", 0.25, 0.75, 0.2687], ["Si", 0.5, 0.0, 0.2687], ["Si", 0.75, 0.25, 0.2687], ["Si", 0.5, 0.5, 0.2687], ["Si", 0.75, 0.75, 0.2687], ["Si", 0.125, 0.375, 0.2239], ["Si", 0.375, 0.125, 0.2239], ["Si", 0.125, 0.875, 0.2239], ["Si", 0.375, 0.625, 0.2239], ["Si", 0.625, 0.375, 0.2239], ["Si", 0.875, 0.125, 0.2239], ["Si", 0.625, 0.875, 0.2239], ["Si", 0.875, 0.625, 0.2239], ["Si", 0.0, 0.25, 0.1791], ["Si", 0.25, 0.0, 0.1791], ["Si", 0.0, 0.75, 0.1791], ["Si", 0.25, 0.5, 0.1791], ["Si", 0.5, 0.25, 0.1791], ["Si", 0.75, 0.0, 0.1791], ["Si", 0.5, 0.75, 0.1791], ["Si", 0.75, 0.5, 0.1791], ["Si", 0.125, 0.125, 0.1343], ["Si", 0.375, 0.375, 0.1343], ["Si", 0.125, 0.625, 0.1343], ["Si", 0.375, 0.875, 0.1343], ["Si", 0.625, 0.125, 0.1343], ["Si", 0.875, 0.375, 0.1343], ["Si", 0.625, 0.625, 0.1343], ["Si", 0.875, 0.875, 0.1343], ["Si", 0.0025, 0.9964, 0.0879], ["Si", 0.2516, 0.2483, 0.0877], ["Si", 0.9974, 0.5017, 0.0893], ["Si", 0.2498, 0.7479, 0.0902], ["Si", 0.5011, 0.9984, 0.0899], ["Si", 0.7492, 0.2484, 0.0881], ["Si", 0.5012, 0.4963, 0.0867], ["Si", 0.7528, 0.7457, 0.0876], ["Si", 0.1199, 0.3744, 0.0456], ["Si", 0.3782, 0.119, 0.0431], ["Si", 0.1289, 0.8686, 0.0431], ["Si", 0.3646, 0.6179, 0.0446], ["Si", 0.6263, 0.3701, 0.0394], ["Si", 0.8718, 0.1162, 0.0438], ["Si", 0.6216, 0.8685, 0.0452], ["Si", 0.8778, 0.6227, 0.0399], ["Si", 0.9829, 0.2595, 0.0018], ["Si", 0.2786, 0.9678, 0.9986], ["Si", 0.0239, 0.7314, 0.9949], ["Si", 0.2189, 0.5139, 0.9974], ["Si", 0.5238, 0.2153, 0.9961], ["Si", 0.7285, 0.0053, 0.9985], ["Si", 0.4768, 0.7575, 0.0026], ["Si", 0.7802, 0.469, 0.9943], ["O", 0.4385, 0.4367, 0.8174], ["Ti", 0.0728, 0.011, 0.6232], ["Be", 0.0592, 0.5589, 0.7847], ["O", 0.0755, 0.9268, 0.7371], ["Be", 0.2124, 0.4892, 0.5867], ["O", 0.173, 0.606, 0.5598], ["O", 0.0323, 0.4207, 0.795], ["O", 0.6676, 0.0536, 0.8714], ["O", 0.1941, 0.1378, 0.5683], ["O", 0.1882, 0.3803, 0.7085], ["O", 0.8584, 0.9159, 0.8788], ["O", 0.7255, 0.9493, 0.5598], ["O", 0.5309, 0.0851, 0.6953], ["Ti", 0.0278, 0.3572, 0.7385], ["Be", 0.7381, 0.7828, 0.7734], ["O", 0.2692, 0.0506, 0.7241], ["Ti", 0.256, 0.9776, 0.8798], ["O", 0.3986, 0.2383, 0.7615], ["Ti", 0.5727, 0.8439, 0.6875], ["Ti", 0.8688, 0.3426, 0.8262], ["O", 0.7496, 0.7497, 0.5019], ["O", 0.2389, 0.9588, 0.8178], ["Ti", 0.2219, 0.8553, 0.7019], ["O", 0.5086, 0.9351, 0.8224], ["O", 0.9364, 0.5534, 0.5746], ["O", 0.9967, 0.7357, 0.5266], ["O", 0.769, 0.9453, 0.9507], ["O", 0.0837, 0.1952, 0.7365], ["Be", 0.0813, 0.1715, 0.847], ["O", 0.7993, 0.0737, 0.725], ["Be", 0.3744, 0.354, 0.5309], ["O", 0.6692, 0.7169, 0.8129], ["O", 0.9086, 0.5927, 0.6494], ["O", 0.2259, 0.0183, 0.9517], ["O", 0.6988, 0.9362, 0.6544], ["O", 0.239, 0.8131, 0.8888], ["O", 0.7201, 0.3187, 0.8689], ["Be", 0.5303, 0.4597, 0.7793], ["Ti", 0.5413, 0.7884, 0.8398], ["Ti", 0.2487, 0.5315, 0.6853], ["O", 0.5639, 0.5761, 0.882], ["Be", 0.5793, 0.6914, 0.9181], ["O", 0.6683, 0.4707, 0.7858], ["Ti", 0.1566, 0.7581, 0.5391], ["O", 0.6123, 0.8169, 0.8956], ["Ti", 0.3798, 0.2751, 0.8247], ["Ti", 0.4957, 0.2467, 0.7171], ["O", 0.6395, 0.8316, 0.7377], ["O", 0.9073, 0.9409, 0.4887], ["O", 0.9762, 0.2678, 0.8567], ["O", 0.2992, 0.0718, 0.6456], ["O", 0.396, 0.4247, 0.4554], ["Be", 0.6699, 0.1877, 0.8487], ["Ti", 0.8787, 0.6144, 0.7112], ["Ti", 0.4385, 0.343, 0.6193], ["O", 0.7389, 0.4861, 0.7007], ["O", 0.5862, 0.6839, 0.6684], ["O", 0.8362, 0.8973, 0.7826], ["O", 0.3805, 0.8886, 0.4545], ["O", 0.3821, 0.8651, 0.9843], ["O", 0.3032, 0.5398, 0.8795], ["Be", 0.3912, 0.026, 0.6846], ["Be", 0.0222, 0.583, 0.5354], ["O", 0.5071, 0.313, 0.5218], ["O", 0.396, 0.5157, 0.655], ["O", 0.0069, 0.0635, 0.8125], ["Ti", 0.7058, 0.4765, 0.8871], ["Be", 0.8406, 0.2721, 0.5628], ["O", 0.7743, 0.1681, 0.809], ["O", 0.025, 0.5568, 0.7317], ["O", 0.11, 0.0753, 0.4909], ["O", 0.9493, 0.2552, 0.5313], ["Ti", 0.911, 0.94, 0.7242], ["O", 0.864, 0.38, 0.4546], ["O", 0.5136, 0.0489, 0.4982], ["O", 0.7451, 0.5101, 0.9437], ["O", 0.1221, 0.6226, 0.9806], ["O", 0.8178, 0.6533, 0.7641], ["O", 0.742, 0.1686, 0.6508], ["O", 0.8596, 0.7916, 0.6008], ["Ti", 0.2096, 0.1933, 0.69], ["Ti", 0.1072, 0.2684, 0.5375], ["Ti", 0.7894, 0.0456, 0.6021], ["O", 0.0396, 0.4994, 0.495], ["Ti", 0.8464, 0.8479, 0.5355], ["O", 0.8425, 0.3554, 0.605], ["O", 0.6303, 0.1124, 0.9856], ["Be", 0.8857, 0.8832, 0.9287], ["O", 0.5223, 0.194, 0.8346], ["Ti", 0.7728, 0.3296, 0.6596], ["O", 0.1547, 0.5223, 0.6372], ["Ti", 0.1655, 0.0619, 0.7798], ["O", 0.6647, 0.2729, 0.7281], ["O", 0.5987, 0.6054, 0.4597], ["O", 0.9262, 0.9763, 0.6567], ["O", 0.1264, 0.0881, 0.8864], ["O", 0.2329, 0.7358, 0.4875], ["Be", 0.7745, 0.1914, 0.7558], ["O", 0.1601, 0.9134, 0.5642], ["O", 0.9391, 0.3658, 0.6783], ["O", 0.8221, 0.5188, 0.8456], ["O", 0.2688, 0.437, 0.9569], ["O", 0.1063, 0.3792, 0.5807], ["Ti", 0.596, 0.179, 0.5246], ["O", 0.7295, 0.1824, 0.5663], ["Be", 0.7425, 0.5879, 0.8037], ["O", 0.8705, 0.7888, 0.6963], ["O", 0.6995, 0.2059, 0.4793], ["O", 0.2382, 0.6887, 0.7083], ["Be", 0.314, 0.1285, 0.6002], ["O", 0.9733, 0.8016, 0.9521], ["Ti", 0.2451, 0.6795, 0.8523], ["O", 0.3735, 0.2784, 0.6715], ["Be", 0.704, 0.94, 0.9006], ["O", 0.47, 0.2492, 0.949], ["Be", 0.8935, 0.6582, 0.605], ["O", 0.947, 0.0351, 0.5801], ["O", 0.2075, 0.1982, 0.8143], ["Be", 0.4036, 0.1984, 0.9103], ["O", 0.4366, 0.1979, 0.5913], ["O", 0.8824, 0.3617, 0.9847], ["Be", 0.4345, 0.548, 0.8535], ["Be", 0.6903, 0.0694, 0.6861], ["O", 0.5981, 0.3888, 0.6408], ["O", 0.1297, 0.649, 0.8126], ["Be", 0.2963, 0.4229, 0.9093], ["O", 0.3987, 0.879, 0.6883], ["O", 0.1447, 0.8714, 0.6522], ["Be", 0.5216, 0.0494, 0.8542], ["O", 0.2564, 0.3049, 0.5015], ["O", 0.8572, 0.3246, 0.7593], ["Ti", 0.9874, 0.455, 0.6234], ["Ti", 0.8531, 0.0076, 0.8283], ["Be", 0.7275, 0.4009, 0.746], ["O", 0.4045, 0.6841, 0.8285], ["O", 0.3317, 0.3008, 0.884], ["Be", 0.8408, 0.8526, 0.6489], ["O", 0.4935, 0.4542, 0.7294], ["O", 0.0908, 0.1624, 0.65], ["O", 0.0448, 0.1928, 0.9608], ["O", 0.5379, 0.6803, 0.9638], ["Ti", 0.5602, 0.5241, 0.6805], ["Be", 0.1551, 0.0306, 0.5365], ["O", 0.343, 0.422, 0.5753], ["O", 0.402, 0.0635, 0.8882], ["Be", 0.124, 0.1078, 0.9368]]}, "structure_after_r2scan": {"lattice_angstrom": [[10.88, 0.0, 0.0], [0.0, 10.88, 0.0], [0.0, 0.0, 30.37]], "sites_fractional": [["Si", 0.0066, 0.0091, 0.4595], ["Si", 0.2921, 0.3119, 0.4502], ["Si", 0.977, 0.4754, 0.4488], ["Si", 0.2791, 0.7861, 0.4429], ["Si", 0.4813, 0.9961, 0.4505], ["Si", 0.7654, 0.2763, 0.4415], ["Si", 0.5017, 0.5095, 0.4376], ["Si", 0.7051, 0.7073, 0.4526], ["Si", 0.1285, 0.3831, 0.4045], ["Si", 0.3777, 0.1424, 0.4073], ["Si", 0.1191, 0.8855, 0.4066], ["Si", 0.3736, 0.637, 0.3986], ["Si", 0.6253, 0.3781, 0.397], ["Si", 0.885, 0.1262, 0.4073], ["Si", 0.626, 0.8769, 0.4092], ["Si", 0.87, 0.627, 0.408], ["Si", 0.0062, 0.2495, 0.3595], ["Si", 0.2492, 0.0088, 0.361], ["Si", 0.998, 0.7524, 0.3612], ["Si", 0.2499, 0.5041, 0.3573], ["Si", 0.4997, 0.2498, 0.3567], ["Si", 0.7549, 0.9992, 0.3619], ["Si", 0.5071, 0.7587, 0.3576], ["Si", 0.7554, 0.5061, 0.3572], ["Si", 0.125, 0.125, 0.3135], ["Si", 0.375, 0.375, 0.3135], ["Si", 0.125, 0.625, 0.3135], ["Si", 0.375, 0.875, 0.3135], ["Si", 0.625, 0.125, 0.3135], ["Si", 0.875, 0.375, 0.3135], ["Si", 0.625, 0.625, 0.3135], ["Si", 0.875, 0.875, 0.3135], ["Si", 0.0, 0.0, 0.2687], ["Si", 0.25, 0.25, 0.2687], ["Si", 0.0, 0.5, 0.2687], ["Si", 0.25, 0.75, 0.2687], ["Si", 0.5, 0.0, 0.2687], ["Si", 0.75, 0.25, 0.2687], ["Si", 0.5, 0.5, 0.2687], ["Si", 0.75, 0.75, 0.2687], ["Si", 0.125, 0.375, 0.2239], ["Si", 0.375, 0.125, 0.2239], ["Si", 0.125, 0.875, 0.2239], ["Si", 0.375, 0.625, 0.2239], ["Si", 0.625, 0.375, 0.2239], ["Si", 0.875, 0.125, 0.2239], ["Si", 0.625, 0.875, 0.2239], ["Si", 0.875, 0.625, 0.2239], ["Si", 0.0, 0.25, 0.1791], ["Si", 0.25, 0.0, 0.1791], ["Si", 0.0, 0.75, 0.1791], ["Si", 0.25, 0.5, 0.1791], ["Si", 0.5, 0.25, 0.1791], ["Si", 0.75, 0.0, 0.1791], ["Si", 0.5, 0.75, 0.1791], ["Si", 0.75, 0.5, 0.1791], ["Si", 0.125, 0.125, 0.1343], ["Si", 0.375, 0.375, 0.1343], ["Si", 0.125, 0.625, 0.1343], ["Si", 0.375, 0.875, 0.1343], ["Si", 0.625, 0.125, 0.1343], ["Si", 0.875, 0.375, 0.1343], ["Si", 0.625, 0.625, 0.1343], ["Si", 0.875, 0.875, 0.1343], ["Si", 0.0031, 0.9958, 0.0887], ["Si", 0.2518, 0.2479, 0.0884], ["Si", 0.9981, 0.5008, 0.0894], ["Si", 0.2505, 0.7465, 0.0905], ["Si", 0.501, 0.9978, 0.0902], ["Si", 0.7494, 0.2475, 0.0883], ["Si", 0.5015, 0.4959, 0.0873], ["Si", 0.7534, 0.7447, 0.0882], ["Si", 0.121, 0.3727, 0.0461], ["Si", 0.3756, 0.1178, 0.0436], ["Si", 0.1273, 0.8671, 0.044], ["Si", 0.3646, 0.6152, 0.045], ["Si", 0.6243, 0.3687, 0.0398], ["Si", 0.8722, 0.114, 0.0445], ["Si", 0.6213, 0.8662, 0.0462], ["Si", 0.8761, 0.6214, 0.0402], ["Si", 0.9838, 0.2569, 0.0035], ["Si", 0.2783, 0.9635, 0.0003], ["Si", 0.0227, 0.7298, 0.9964], ["Si", 0.2184, 0.5129, 0.9985], ["Si", 0.522, 0.213, 0.9978], ["Si", 0.7268, 0.0039, 0.0007], ["Si", 0.4775, 0.7551, 0.0043], ["Si", 0.7804, 0.4644, 0.9963], ["O", 0.4409, 0.4314, 0.8172], ["Ti", 0.0748, 0.0031, 0.6241], ["Be", 0.0623, 0.5519, 0.7832], ["O", 0.0793, 0.9196, 0.7382], ["Be", 0.2088, 0.4786, 0.5884], ["O", 0.1713, 0.5969, 0.5615], ["O", 0.032, 0.4147, 0.794], ["O", 0.6495, 0.0548, 0.8793], ["O", 0.1953, 0.1261, 0.5713], ["O", 0.193, 0.3721, 0.7093], ["O", 0.8542, 0.9177, 0.8798], ["O", 0.7281, 0.9377, 0.5626], ["O", 0.5343, 0.0751, 0.6966], ["Ti", 0.03, 0.3455, 0.7379], ["Be", 0.745, 0.7693, 0.7747], ["O", 0.2764, 0.0399, 0.7259], ["Ti", 0.2529, 0.9707, 0.8831], ["O", 0.3977, 0.2338, 0.7595], ["Ti", 0.5785, 0.8296, 0.6894], ["Ti", 0.8708, 0.337, 0.8268], ["O", 0.7498, 0.7431, 0.5029], ["O", 0.2424, 0.9531, 0.8198], ["Ti", 0.2254, 0.8493, 0.7027], ["O", 0.5132, 0.9306, 0.824], ["O", 0.9355, 0.5444, 0.5748], ["O", 0.9973, 0.727, 0.5278], ["O", 0.7658, 0.9423, 0.9526], ["O", 0.0932, 0.1874, 0.7376], ["Be", 0.0846, 0.1642, 0.8474], ["O", 0.7995, 0.0597, 0.7271], ["Be", 0.3796, 0.3698, 0.5269], ["O", 0.678, 0.7074, 0.8154], ["O", 0.8992, 0.579, 0.6493], ["O", 0.223, 0.0106, 0.9528], ["O", 0.7014, 0.9246, 0.6569], ["O", 0.2391, 0.8041, 0.8894], ["O", 0.7216, 0.3091, 0.8692], ["Be", 0.5358, 0.4489, 0.7799], ["Ti", 0.5469, 0.7833, 0.8402], ["Ti", 0.241, 0.5281, 0.6867], ["O", 0.5646, 0.5673, 0.8834], ["Be", 0.5786, 0.6839, 0.9193], ["O", 0.6737, 0.4586, 0.7877], ["Ti", 0.1567, 0.75, 0.5411], ["O", 0.6108, 0.8104, 0.8966], ["Ti", 0.3794, 0.2693, 0.8246], ["Ti", 0.4966, 0.2415, 0.7153], ["O", 0.6418, 0.8201, 0.7407], ["O", 0.9087, 0.9365, 0.4914], ["O", 0.9782, 0.2609, 0.8567], ["O", 0.3044, 0.0584, 0.648], ["O", 0.4022, 0.4201, 0.4684], ["Be", 0.6681, 0.1762, 0.8518], ["Ti", 0.8782, 0.6011, 0.711], ["Ti", 0.4526, 0.3172, 0.6083], ["O", 0.7433, 0.4688, 0.7028], ["O", 0.5998, 0.6712, 0.6707], ["O", 0.8457, 0.8818, 0.7831], ["O", 0.3777, 0.8903, 0.4592], ["O", 0.3831, 0.8628, 0.9857], ["O", 0.3063, 0.5355, 0.8794], ["Be", 0.3998, 0.0128, 0.6861], ["Be", 0.0236, 0.575, 0.5361], ["O", 0.5139, 0.3244, 0.5398], ["O", 0.3912, 0.527, 0.6598], ["O", 0.0136, 0.0556, 0.8127], ["Ti", 0.7059, 0.4669, 0.8884], ["Be", 0.8404, 0.2603, 0.5632], ["O", 0.7719, 0.1456, 0.8117], ["O", 0.0285, 0.5475, 0.7304], ["O", 0.1081, 0.072, 0.4942], ["O", 0.9493, 0.2459, 0.5319], ["Ti", 0.9149, 0.9289, 0.7244], ["O", 0.8616, 0.3812, 0.4577], ["O", 0.5134, 0.0548, 0.4991], ["O", 0.7433, 0.5028, 0.9447], ["O", 0.1217, 0.6218, 0.9823], ["O", 0.8224, 0.6393, 0.7652], ["O", 0.7425, 0.1581, 0.6531], ["O", 0.8633, 0.7819, 0.6024], ["Ti", 0.2204, 0.1841, 0.6903], ["Ti", 0.1077, 0.2555, 0.5382], ["Ti", 0.7894, 0.0344, 0.6041], ["O", 0.0423, 0.4948, 0.4955], ["Ti", 0.8487, 0.8378, 0.5354], ["O", 0.8437, 0.3428, 0.6057], ["O", 0.6298, 0.1115, 0.9879], ["Be", 0.8819, 0.8811, 0.9303], ["O", 0.5195, 0.1876, 0.8347], ["Ti", 0.7721, 0.3207, 0.6607], ["O", 0.149, 0.5152, 0.6382], ["Ti", 0.1732, 0.0528, 0.7805], ["O", 0.6654, 0.2591, 0.7311], ["O", 0.5978, 0.6018, 0.4637], ["O", 0.9285, 0.9645, 0.6585], ["O", 0.1229, 0.0815, 0.8877], ["O", 0.2351, 0.7322, 0.4901], ["Be", 0.7723, 0.1762, 0.7581], ["O", 0.1557, 0.9053, 0.5669], ["O", 0.9423, 0.3536, 0.6788], ["O", 0.8259, 0.5096, 0.8479], ["O", 0.2679, 0.4371, 0.9573], ["O", 0.1045, 0.3673, 0.5821], ["Ti", 0.5936, 0.1792, 0.5287], ["O", 0.7288, 0.171, 0.5682], ["Be", 0.7473, 0.5774, 0.8053], ["O", 0.8726, 0.7766, 0.6974], ["O", 0.69, 0.2257, 0.4843], ["O", 0.2344, 0.6847, 0.7116], ["Be", 0.3173, 0.1064, 0.6011], ["O", 0.971, 0.8002, 0.9535], ["Ti", 0.2488, 0.6739, 0.8517], ["O", 0.3827, 0.2717, 0.667], ["Be", 0.6957, 0.9401, 0.904], ["O", 0.4672, 0.2453, 0.9504], ["Be", 0.8906, 0.6472, 0.6053], ["O", 0.9478, 0.0356, 0.5832], ["O", 0.2108, 0.1915, 0.8158], ["Be", 0.4013, 0.1954, 0.9115], ["O", 0.445, 0.1606, 0.59], ["O", 0.8837, 0.3592, 0.9862], ["Be", 0.4371, 0.5424, 0.8534], ["Be", 0.6902, 0.058, 0.6879], ["O", 0.5978, 0.3789, 0.6403], ["O", 0.1336, 0.6404, 0.8119], ["Be", 0.2973, 0.42, 0.9099], ["O", 0.4057, 0.8669, 0.6896], ["O", 0.1457, 0.8629, 0.6535], ["Be", 0.5165, 0.044, 0.8572], ["O", 0.2572, 0.2938, 0.5037], ["O", 0.8589, 0.3066, 0.7619], ["Ti", 0.985, 0.4438, 0.6229], ["Ti", 0.8627, 0.9968, 0.8274], ["Be", 0.7291, 0.3867, 0.7472], ["O", 0.4095, 0.6792, 0.829], ["O", 0.3331, 0.2982, 0.8841], ["Be", 0.8438, 0.8404, 0.65], ["O", 0.502, 0.4404, 0.7298], ["O", 0.0965, 0.1517, 0.6524], ["O", 0.0473, 0.1905, 0.9626], ["O", 0.5394, 0.6775, 0.9654], ["Ti", 0.5523, 0.5133, 0.679], ["Be", 0.1554, 0.0219, 0.5384], ["O", 0.338, 0.4116, 0.5771], ["O", 0.3964, 0.0595, 0.8896], ["Be", 0.1222, 0.1027, 0.9382]]}, "definitions": "The barrier for holes is the channel's valence edge less the insulator's, and that for electrons is the insulator's conduction edge less the channel's. By our own rule, the glass's valence edge passes over one filled level for every 20 anions, which in oxides usually puts it 0.2 to 0.7 eV under the highest, and with nitrogen can put it further. Its conduction edge passes over up to as many empty levels that are spread over fewer than ten atoms.", "notes_on_the_results": {"why_null": "Most of this design's stacks have no gap, so charge can cross their interfaces and pin the line-up. The mean barriers are left null, as are those of each stack with no gap."}, "run_times": ["r²SCAN and HSE06 on the channel's crystal in our DFT code (8 atoms): 26 s on 16 vCPUs (Intel Xeon).", "melt, quench and vibrations of the glass with PET-MAD, 6 runs (120 atoms): 2,001 to 2,997 s each on 4 vCPUs (AMD EPYC, Intel Xeon).", "r²SCAN relaxation of the glass in our DFT code, 6 runs (120 atoms): 255 to 1,014 s each on 16 vCPUs (AMD EPYC, Intel Xeon).", "levels of the glass in our DFT code, once with HSE06 and twice with dielectric-dependent PBE0, 6 runs (120 atoms): 254 to 688 s each on 16 vCPUs (AMD EPYC, Intel Xeon).", "melt and quench of the insulator on the channel with PET-MAD, 10 runs (234 atoms): 1,028 to 6,361 s each on 16 vCPUs (AMD EPYC).", "r²SCAN relaxation of the stack in our DFT code, 10 runs (234 atoms): 130 to 381 s each on 16 vCPUs (AMD EPYC, Intel Xeon)."]}